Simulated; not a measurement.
{"material": "Mo(110) on WSi-ended W₅Si₃(110) (W₅Si₃ structure)", "family": "metal films on ceramics with which they would react", "design": {"metal": "Mo(110)", "substrate": "W5Si3(110):WSi"}, "interface": "Mo(110) on WSi-ended W₅Si₃(110) (W₅Si₃ structure)", "metal_structure": "bcc", "model": "A clean film on a clean face, at 0 K. It is strained to a common cell with at least six of its atoms to a layer, and never to a smaller one or a multiple of that, even where the two lattices match, so it usually meets the face at many different sites. The work of adhesion is the work to part them, or twice the metal's surface energy if that is less. The contact angle follows from it by the Young–Dupré equation.", "method": "r²SCAN+rVV10 with PAW at 450 eV, in the DFT code. The learned potential PET-MAD searched for the face's reconstruction and the film's placing, and DFT relaxed the lowest that it found, with the ceramic's lower half held and the film's outer layers rigid. There is no dipole correction. Each material's crystal and surface energy, and an insulator's band edges, were calculated once beforehand, and aren't among this design's timed runs.", "check_against_measurements": {"summary": "This method failed its check. On 45 pairs that would react, changes in the work of adhesion were 1.3 J/m² from those of liquid drops, mostly read at second hand, where 0.45 was allowed and predicting none gives 0.94. Under half of the large changes had the right sign. The drops' works were divided by 0.78, for temperature. A real drop lies on the products of its reaction, while this film lies on the unreacted crystal. The angle was not scored, and the height and any barrier are unchecked.", "properties": {}}, "warnings": ["This face's ending names its highest atoms, or an ionic crystal's highest cation, which needn't make up its whole outer plane."], "work_of_adhesion_J_per_m2": 4.97, "work_to_part_J_per_m2": 4.97, "work_to_part_before_sides_relax_J_per_m2": 5.6, "work_to_part_by_PET_MAD_J_per_m2": 4.19, "given_back_as_sides_relax_J_per_m2": {"film": 0.34, "ceramic": 0.29}, "contact_angle_degrees": 62, "metal_surface_energy_J_per_m2": 3.37, "ceramic_surface_energy_mean_of_both_faces_J_per_m2": 2.75, "first_layer_above_highest_ceramic_atom_angstrom": 2.0, "first_layer_to_nearest_ceramic_atom": {"Mo–W": {"least_angstrom": 2.45, "mean_angstrom": 2.77, "film_atoms": 14, "film_atoms_near_the_least": 8, "near_means_within_angstrom": 0.35}, "Mo–Si": {"least_angstrom": 2.38, "mean_angstrom": 3.19, "film_atoms": 14, "film_atoms_near_the_least": 4, "near_means_within_angstrom": 0.35}}, "in_the_top_angstrom_of_a_cell_of_the_bare_face": "1 Si and 2 W", "area_angstrom2": 100.4, "film_principal_strains": [0.0661, -0.0372], "angle_as_laid_between_film_shortest_in_plane_bond_and_face_shortest_repeat_degrees": 10.4, "k_mesh": [3, 3, 1], "crystals": ["W₅Si₃ is indexed in I4/mcm, with a = 9.601 Å, c = 4.930 Å, as DFT relaxed it. It started from the Materials Project's entry mp-31219, which PET-MAD relaxed first."], "structure_relaxed_by_PET_MAD": {"cell_angstrom": [[8.905, -4.634, 0.0], [3.857, 9.269, 0.0], [0.0, 0.0, 32.225]], "elements": ["W", "W", "W", "W", "W", "W", "Si", "Si", "Si", "W", "W", "W", "W", "W", "W", "Si", "Si", "Si", "Si", "Si", "Si", "W", "W", "W", "W", "W", "W", "W", "W", "W", "W", "W", "W", "Si", "Si", "Si", "W", "W", "W", "W", "W", "W", "Si", "Si", "Si", "Si", "Si", "Si", "W", "W", "W", "W", "W", "W", "Si", "Si", "Si", "W", "W", "W", "W", "W", "W", "Si", "Si", "Si", "Si", "Si", "Si", "W", "W", "W", "W", "W", "W", "W", "W", "W", "W", "W", "W", "Si", "Si", "Si", "W", "W", "W", "W", "W", "W", "Si", "Si", "Si", "Si", "Si", "Si", "Mo", "Mo", "Mo", "Mo", "Mo", "Mo", "Mo", "Mo", "Mo", "Mo", "Mo", "Mo", "Mo", "Mo", "Mo", "Mo", "Mo", "Mo", "Mo", "Mo", "Mo", "Mo", "Mo", "Mo", "Mo", "Mo", "Mo", "Mo", "Mo", "Mo", "Mo", "Mo", "Mo", "Mo", "Mo", "Mo", "Mo", "Mo", "Mo", "Mo", "Mo", "Mo", "Mo", "Mo", "Mo", "Mo", "Mo", "Mo", "Mo", "Mo", "Mo", "Mo", "Mo", "Mo", "Mo", "Mo"], "positions_angstrom": [[1.694, 0.514, 17.967], [9.151, 0.607, 17.943], [7.594, 5.467, 17.974], [4.268, 1.497, 17.985], [2.809, 6.37, 17.942], [6.388, -2.854, 17.981], [2.496, 3.707, 17.949], [9.404, 3.326, 17.968], [4.031, -1.158, 18.093], [4.779, 4.189, 17.156], [11.815, 4.31, 17.219], [6.338, -0.191, 17.231], [9.036, -2.0, 17.214], [7.162, 2.713, 17.15], [5.578, 7.135, 17.214], [0.956, 0.375, 15.646], [8.257, 0.343, 15.66], [6.588, 5.048, 15.665], [5.326, 1.878, 15.688], [3.671, 6.605, 15.647], [7.11, -2.684, 15.656], [2.733, 2.303, 15.692], [9.961, 2.318, 15.669], [4.514, -2.287, 15.73], [1.968, 4.643, 15.65], [9.191, 4.651, 15.707], [3.544, -0.034, 15.72], [9.031, -1.963, 14.302], [7.326, 2.676, 14.359], [5.66, 7.278, 14.339], [4.587, 4.268, 14.337], [11.792, 4.283, 14.304], [6.26, -0.331, 14.351], [2.362, 3.453, 13.387], [9.555, 3.486, 13.394], [4.035, -1.165, 13.41], [4.463, 1.614, 13.301], [2.786, 6.256, 13.276], [6.147, -3.002, 13.288], [1.918, 0.683, 13.283], [9.134, 0.703, 13.283], [7.464, 5.332, 13.298], [6.8, 1.161, 12.301], [5.12, 5.79, 12.297], [8.484, -3.475, 12.286], [5.961, 3.474, 12.297], [4.28, 8.106, 12.291], [7.639, -1.153, 12.293], [9.972, -1.624, 11.274], [8.289, 3.01, 11.274], [6.606, 7.644, 11.274], [3.631, 3.941, 11.274], [10.854, 3.941, 11.274], [5.314, -0.693, 11.274], [3.19, 1.159, 11.167], [10.413, 1.159, 11.167], [8.73, 5.793, 11.167], [5.439, 1.975, 10.247], [3.756, 6.61, 10.247], [7.122, -2.659, 10.247], [0.942, 0.342, 10.247], [8.164, 0.342, 10.247], [6.482, 4.976, 10.247], [9.106, -1.939, 8.897], [7.423, 2.696, 8.897], [5.74, 7.33, 8.897], [4.497, 4.256, 8.897], [11.72, 4.256, 8.897], [6.18, -0.378, 8.897], [10.831, 0.008, 8.89], [9.148, 4.643, 8.89], [3.608, 0.008, 8.89], [2.773, 2.309, 8.89], [9.996, 2.309, 8.89], [8.313, 6.943, 8.89], [0.983, 0.357, 7.539], [8.205, 0.357, 7.539], [6.522, 4.992, 7.539], [5.398, 1.96, 7.539], [3.715, 6.595, 7.539], [7.081, -2.674, 7.539], [3.19, 1.159, 6.473], [10.413, 1.159, 6.473], [8.73, 5.794, 6.473], [3.63, 3.94, 6.581], [10.852, 3.94, 6.581], [5.313, -0.694, 6.581], [9.974, -1.622, 6.581], [8.291, 3.012, 6.581], [6.608, 7.646, 6.581], [5.96, 3.476, 5.501], [4.277, 8.11, 5.501], [7.643, -1.159, 5.501], [6.803, 1.159, 5.5], [5.12, 5.793, 5.5], [8.486, -3.476, 5.5], [8.015, -0.971, 19.916], [10.852, -1.716, 20.136], [10.545, 1.022, 20.17], [10.281, 3.776, 20.143], [13.899, -2.127, 20.139], [13.399, 0.443, 19.845], [13.013, 3.123, 19.916], [12.43, 5.722, 19.854], [16.621, -2.939, 19.998], [16.174, -0.388, 20.143], [15.656, 2.402, 20.144], [11.607, -4.207, 20.258], [18.354, 1.667, 20.302], [14.296, -4.945, 20.083], [7.001, -1.938, 22.294], [9.764, -2.597, 22.267], [9.323, 0.053, 22.261], [8.934, 2.689, 22.27], [12.651, -3.229, 22.338], [12.173, -0.604, 22.258], [11.773, 2.025, 22.259], [11.319, 4.696, 22.284], [15.455, -3.922, 22.255], [14.99, -1.264, 22.284], [14.527, 1.38, 22.256], [14.073, 4.043, 22.289], [17.333, 0.688, 22.37], [16.918, 3.374, 22.357], [8.166, -0.94, 24.502], [10.986, -1.602, 24.502], [10.54, 1.046, 24.502], [10.094, 3.694, 24.502], [13.805, -2.264, 24.502], [13.36, 0.384, 24.502], [12.914, 3.032, 24.502], [12.468, 5.681, 24.502], [16.625, -2.926, 24.502], [16.18, -0.278, 24.502], [15.734, 2.37, 24.502], [11.431, -4.25, 24.502], [18.554, 1.708, 24.502], [14.251, -4.912, 24.502], [6.979, -1.933, 26.725], [9.798, -2.595, 26.725], [9.353, 0.053, 26.725], [8.907, 2.701, 26.725], [12.618, -3.257, 26.725], [12.172, -0.609, 26.725], [11.727, 2.039, 26.725], [11.281, 4.688, 26.725], [15.438, -3.919, 26.725], [14.992, -1.271, 26.725], [14.547, 1.377, 26.725], [14.101, 4.026, 26.725], [17.366, 0.715, 26.725], [16.921, 3.364, 26.725]]}, "structure_relaxed_by_DFT": {"cell_angstrom": [[8.905, -4.634, 0.0], [3.857, 9.269, 0.0], [0.0, 0.0, 32.225]], "elements": ["W", "W", "W", "W", "W", "W", "Si", "Si", "Si", "W", "W", "W", "W", "W", "W", "Si", "Si", "Si", "Si", "Si", "Si", "W", "W", "W", "W", "W", "W", "W", "W", "W", "W", "W", "W", "Si", "Si", "Si", "W", "W", "W", "W", "W", "W", "Si", "Si", "Si", "Si", "Si", "Si", "W", "W", "W", "W", "W", "W", "Si", "Si", "Si", "W", "W", "W", "W", "W", "W", "Si", "Si", "Si", "Si", "Si", "Si", "W", "W", "W", "W", "W", "W", "W", "W", "W", "W", "W", "W", "Si", "Si", "Si", "W", "W", "W", "W", "W", "W", "Si", "Si", "Si", "Si", "Si", "Si", "Mo", "Mo", "Mo", "Mo", "Mo", "Mo", "Mo", "Mo", "Mo", "Mo", "Mo", "Mo", "Mo", "Mo", "Mo", "Mo", "Mo", "Mo", "Mo", "Mo", "Mo", "Mo", "Mo", "Mo", "Mo", "Mo", "Mo", "Mo", "Mo", "Mo", "Mo", "Mo", "Mo", "Mo", "Mo", "Mo", "Mo", "Mo", "Mo", "Mo", "Mo", "Mo", "Mo", "Mo", "Mo", "Mo", "Mo", "Mo", "Mo", "Mo", "Mo", "Mo", "Mo", "Mo", "Mo", "Mo"], "positions_angstrom": [[1.686, 0.582, 17.913], [9.142, 0.641, 17.902], [7.589, 5.463, 17.945], [4.23, 1.552, 17.956], [2.791, 6.376, 17.909], [6.389, -2.885, 17.934], [2.458, 3.727, 17.906], [9.398, 3.367, 17.915], [4.022, -1.133, 18.049], [4.75, 4.213, 17.11], [11.841, 4.308, 17.218], [6.342, -0.157, 17.242], [9.001, -1.971, 17.214], [7.156, 2.703, 17.12], [5.567, 7.152, 17.206], [0.96, 0.384, 15.621], [8.245, 0.386, 15.639], [6.588, 5.056, 15.663], [5.312, 1.892, 15.678], [3.671, 6.584, 15.634], [7.092, -2.668, 15.635], [2.718, 2.321, 15.644], [9.979, 2.338, 15.614], [4.497, -2.272, 15.688], [1.93, 4.651, 15.613], [9.19, 4.666, 15.663], [3.542, -0.021, 15.683], [9.032, -1.95, 14.308], [7.326, 2.687, 14.348], [5.662, 7.293, 14.332], [4.578, 4.28, 14.332], [11.78, 4.286, 14.31], [6.252, -0.328, 14.353], [2.351, 3.472, 13.363], [9.552, 3.507, 13.369], [4.029, -1.148, 13.391], [4.47, 1.628, 13.312], [2.798, 6.257, 13.276], [6.157, -2.984, 13.288], [1.898, 0.681, 13.28], [9.116, 0.711, 13.281], [7.445, 5.337, 13.308], [6.795, 1.166, 12.3], [5.121, 5.793, 12.292], [8.481, -3.471, 12.29], [5.96, 3.478, 12.295], [4.276, 8.108, 12.292], [7.64, -1.148, 12.294], [9.972, -1.624, 11.274], [8.289, 3.01, 11.274], [6.606, 7.644, 11.274], [3.631, 3.941, 11.274], [10.854, 3.941, 11.274], [5.314, -0.693, 11.274], [3.19, 1.159, 11.167], [10.413, 1.159, 11.167], [8.73, 5.793, 11.167], [5.439, 1.975, 10.247], [3.756, 6.61, 10.247], [7.122, -2.659, 10.247], [0.942, 0.342, 10.247], [8.164, 0.342, 10.247], [6.482, 4.976, 10.247], [9.106, -1.939, 8.897], [7.423, 2.696, 8.897], [5.74, 7.33, 8.897], [4.497, 4.256, 8.897], [11.72, 4.256, 8.897], [6.18, -0.378, 8.897], [10.831, 0.008, 8.89], [9.148, 4.643, 8.89], [3.608, 0.008, 8.89], [2.773, 2.309, 8.89], [9.996, 2.309, 8.89], [8.313, 6.943, 8.89], [0.983, 0.357, 7.539], [8.205, 0.357, 7.539], [6.522, 4.992, 7.539], [5.398, 1.96, 7.539], [3.715, 6.595, 7.539], [7.081, -2.674, 7.539], [3.19, 1.159, 6.473], [10.413, 1.159, 6.473], [8.73, 5.794, 6.473], [3.63, 3.94, 6.581], [10.852, 3.94, 6.581], [5.313, -0.694, 6.581], [9.974, -1.622, 6.581], [8.291, 3.012, 6.581], [6.608, 7.646, 6.581], [5.96, 3.476, 5.501], [4.277, 8.11, 5.501], [7.643, -1.159, 5.501], [6.803, 1.159, 5.5], [5.12, 5.793, 5.5], [8.486, -3.476, 5.5], [8.01, -1.006, 19.901], [10.898, -1.727, 20.088], [10.569, 0.979, 20.139], [10.296, 3.717, 20.09], [13.979, -2.14, 20.129], [13.416, 0.452, 19.843], [13.034, 3.097, 19.901], [12.443, 5.71, 19.864], [16.649, -2.993, 19.99], [16.182, -0.418, 20.142], [15.684, 2.383, 20.114], [11.644, -4.24, 20.191], [18.358, 1.625, 20.251], [14.318, -4.967, 20.04], [7.02, -1.96, 22.248], [9.806, -2.631, 22.23], [9.347, 0.014, 22.236], [8.963, 2.646, 22.23], [12.677, -3.255, 22.28], [12.201, -0.618, 22.212], [11.798, 2.008, 22.22], [11.326, 4.676, 22.247], [15.472, -3.942, 22.237], [15.023, -1.288, 22.287], [14.556, 1.359, 22.233], [14.097, 4.021, 22.251], [17.364, 0.669, 22.328], [16.942, 3.346, 22.292], [8.194, -0.962, 24.442], [11.014, -1.624, 24.442], [10.568, 1.025, 24.442], [10.122, 3.673, 24.442], [13.834, -2.286, 24.442], [13.388, 0.363, 24.442], [12.942, 3.011, 24.442], [12.496, 5.659, 24.442], [16.653, -2.948, 24.442], [16.208, -0.299, 24.442], [15.762, 2.349, 24.442], [11.459, -4.272, 24.442], [18.582, 1.687, 24.442], [14.279, -4.934, 24.442], [7.007, -1.954, 26.664], [9.827, -2.617, 26.664], [9.381, 0.032, 26.664], [8.935, 2.68, 26.664], [12.646, -3.279, 26.664], [12.201, -0.63, 26.664], [11.755, 2.018, 26.664], [11.309, 4.666, 26.664], [15.466, -3.941, 26.664], [15.02, -1.292, 26.664], [14.575, 1.356, 26.664], [14.129, 4.004, 26.664], [17.395, 0.694, 26.664], [16.949, 3.342, 26.664]]}, "notes_on_the_results": {"warnings": ["By PET-MAD's energies of known phases, these two would react, by 0.14 eV an atom. This is their contact before any new phase has grown."]}, "run_times": ["search of a film's placings with PET-MAD (152 atoms): 138 s on 16 vCPUs (AMD EPYC).", "r²SCAN+rVV10 relaxation of a slab, 5 runs (56 to 152 atoms): 70 to 1,282 s each on 16 vCPUs (AMD EPYC, Intel Xeon)."]}